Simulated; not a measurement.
{"formula": "MgCdSn2P4", "space_group": "I-4", "property": "large polarons", "method": {"name": "r²SCAN+rVV10, by Fröhlich's model and Feynman's solution of it, from the band masses, the Born charges and the vibrations at Γ, with the response to a field in r²SCAN", "program": "dft", "known_error": "In our tests on six simple semiconductors and halides, the electrons' coupling lay within 20% of the value that follows from measurements in five (listed by Devreese, arXiv:cond-mat/0004497) and was half of it in CuCl (whose measured phonon we took from memory), and holes, edges of d or f bands and compounds of Pb, Bi or Po weren't tested."}, "notes": ["Spin–orbit coupling is left out. Where an edge is made of the levels of Sn, other than s levels, it can change that carrier's mass severalfold, and the other values change with the mass.", "Masses are in electron masses, at the polar phonons' energy from each band edge, and α is the Fröhlich coupling. The model leaves out short-range forces, which can trap a carrier whatever its α.", "The remaining notes are on the crystal's structure and ground state.", "The gap in r²SCAN+rVV10 is typically 20 to 30% too narrow, by our tests."], "caution": "Some of these results are doubtful; see the notes after them.", "values": {"electron_frohlich_coupling": 0.155, "electron_polaron_binding_meV": 6.4, "electron_polaron_mass_m_e": 0.13, "hole_frohlich_coupling": 0.325, "hole_polaron_binding_meV": 13, "hole_polaron_mass_m_e": 0.55, "mean_longitudinal_polar_phonon_meV": 41}, "structure": {"cell": {"a": 5.9, "c": 11.491}, "sites": [["Mg", "2a", 0, 0, 0], ["Cd", "2c", 0, 0.5, 0.25], ["Sn", "2b", 0, 0, 0.5], ["Sn", "2d", 0, 0.5, 0.75], ["P", "8g", 0.2447, 0.2529, 0.6236]], "relaxed_in": "r²SCAN+rVV10", "starting_structure": "a calculated one from the Open Quantum Materials Database"}, "ground_state": {"method": "r²SCAN+rVV10", "program": "dft", "energy_above_hull_meV_per_atom": 0, "magnetic_order": "none"}, "notes_on_the_results": {"notes": ["ε∞ is 9.18 and ε₀ is 11.7, and 1/ε∞ − 1/ε₀, as a mean over directions, is 0.0237. The longitudinal polar modes that screen most lie between 37 and 47 meV.", "Electrons, at Γ: the conductivity mass is 0.13, and α uses ⟨√m⟩² = 0.13. Summed over the polar modes, α is 0.16, and with a mean phonon of 41 meV the length √(ħ/2mω) is 27.2 Å. The polaron is bound by 6.4 meV, and its mass is 0.13.", "Holes, at Γ: the conductivity mass is 0.52, and α uses ⟨√m⟩² = 0.55. Summed over the polar modes, α is 0.32, and with a mean phonon of 41 meV the length √(ħ/2mω) is 13.0 Å. The polaron is bound by 13.4 meV, and its mass is 0.55. By direction and band, the masses run from about 0.14 to 1.4 or more, so one mass stands for them only roughly.", "Each band within 0.12 eV of an edge is calculated out to 0.4 Å⁻¹ from it, and interpolated smoothly between the calculated directions. The conductivity mass is from the carriers' mean squared speed in those bands, by Boltzmann's weights. Their kT is set to two fifths of the phonons' energy, so that a parabolic band's current would be carried at that energy.", "For the coupling and the range of masses, a band is taken as a parabola in each direction, which understates α and the polaron's mass where it flattens further out. Where it doesn't reach the phonons' energy, the parabola is fitted where it comes nearest to that, and is rough. In the coupling, a split-off band counts by its Boltzmann factor at 300 K, or is left out if it's over 0.04 eV away and flat in some direction. A polaron's mass is the conductivity mass times the factor that Feynman's whole solution gives for the ellipsoid that best fits its band.", "With so narrow a calculated gap, ε∞ and a light band's mass can be far off, and the polarons' values with them."]}, "run_times": {"this_property": ["r²SCAN+rVV10 finite-difference Γ-point phonons with their ground state (8 atoms, 128 k-points): 5.4 min on 16 vCPUs (AMD EPYC).", "r²SCAN DFPT permittivity and Born charges with their ground state (8 atoms, 128 k-points, 720-point k-mesh for the field's response in a reduced basis): 6.8 min on 16 vCPUs (AMD EPYC).", "r²SCAN+rVV10 single point with band energies, 3 runs (8 atoms, 4×4×4 k-mesh): from 14 s (bands at 15 k-points) to 68 s (bands at 169 k-points) on 4 vCPUs, summing to 99 s.", "Together these used 3.4 vCPU-hours."]}}